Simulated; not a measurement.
{"formula": "Ce2AuP2O", "space_group": "P-1", "property": "a calculation that gave no result", "of": {"calculation": "a Mössbauer calculation", "settings": {"element": "Au"}}, "method": {"name": "a Mössbauer calculation, for the crystal as relaxed in r²SCAN", "program": "dft"}, "notes": ["The remaining notes are on the crystal's structure and ground state.", "r²SCAN leaves the 4f electron of trivalent Ce at the Fermi level, which can make an insulator a metal. A partly filled 4f shell has several states in r²SCAN, and a calculation can end in one that is up to 0.1 eV per atom above the lowest.", "Beside the open 4f shell of trivalent Ce, Eu or Yb, the gap in r²SCAN usually opens at the 4f levels, and was 4 to 8 times too narrow in our tests on five oxides.", "r²SCAN can choose the wrong magnetic order, or give one to a crystal that really has none."], "caution": "The crystal's structure or ground state is in some doubt; see the notes after the results.", "structure": {"cell": {"a": 4.242, "b": 7.897, "c": 7.942, "alpha": 77.72, "beta": 75.15, "gamma": 75.28}, "sites": [["Ce", "2i", 0.1356, 0.1863, 0.0464], ["Ce", "2i", 0.1827, 0.7654, 0.3848], ["Au", "2i", 0.404, 0.3724, 0.2949], ["P", "2i", 0.1519, 0.4745, 0.7332], ["P", "2i", 0.4265, 0.954, 0.6429], ["O", "2i", 0.274, 0.8718, 0.0764]], "relaxed_in": "r²SCAN", "starting_structure": "a measured one from the Crystallography Open Database"}, "ground_state": {"method": "r²SCAN", "program": "dft", "energy_above_hull_meV_per_atom": 0, "magnetic_order": "ferromagnetic", "kind_of_order_is_decided_in_this_method": false}, "notes_on_the_results": {"notes": ["It was stopped before it finished.", "The remaining notes are on the crystal's structure and ground state.", "The crystal's relaxation began in space group C2/m with 12 atoms in the primitive cell, and didn't keep that symmetry.", "The magnetic order is undecided, since an order that lay near or below parallel spins in rougher runs has no final run on this structure."]}, "run_times": {"this_calculation": ["r²SCAN single point with electric field gradients, with its SCF unconverged, 2 runs (24 atoms, 240 k-points, spin-polarised, 800 eV cutoff): 22 to 41 min each on 32 vCPUs (AMD EPYC).", "r²SCAN single point with electric field gradients, out of memory (24 atoms, 240 k-points, spin-polarised, 800 eV cutoff): 3 s on 32 vCPUs (Intel Xeon).", "Together these used 34 vCPU-hours."]}}